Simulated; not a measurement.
{"material": "amorphous La₅₁Ti₃₂Al₁₇ oxide", "family": "optical oxide films and glasses", "design": {"base": "La", "second": "Al", "second_percent": 17, "third": "Ti", "third_percent": 32, "fourth": null, "fourth_percent": 0}, "nominal_atomic_percent": {"Al": 6.39, "La": 19.17, "O": 62.41, "Ti": 12.03}, "method": "One cell of this glass, which learned potentials quenched from the melt and DFT then relaxed. One cell's values scatter about the glass's. Springs kept the hot anions from pairing. So fast a quench leaves more disorder than a real glass has, and the composition may really crystallise or unmix. VASP then calculated the cells in r²SCAN+rVV10 at one k-point, without spin. A cell counts as relaxed if no force is over 0.15 eV/Å. A learned potential proposes how the ions follow a strain or a field, and directions in which it slides are pinned. That can leave one cell's modulus a fifth too high. The moduli are Voigt's averages, an upper bound. Neighbours are counted within 1.32 times the cation's usual distance to its three nearest anions, and their means are over the cations. The mean bond length averages each kind of bond's median. The formation energy is from the elements' crystals and molecules, whose runs had their own cutoff and k-meshes, with no correction. The electrons' responses are plain r²SCAN's. The spectrum is of independent electrons on a finer mesh, with the empty bands raised by HSE06's shift. Tauc's line is fitted where α is 30,000 to 200,000 per cm, and no gap is given where it ends well below the cells' lowest transitions. The index is at 633 nm, from ε∞ in a finite field, with that spectrum's dispersion.", "check_against_measurements": {"summary": "Against measurements on dense films and bulk glasses of oxides and oxynitrides, this method's mean error, and its root-mean-square error in a change, were: density 1% low and 5% (45 cases); Young's modulus 18% low and 21% (29 cases); index 1% high and 3% (34 cases); dielectric constant κ 3% low and 37% (76 cases); Tauc gap 13% low and 23% (31 cases, and 1 with no value). Over amorphous materials of all sorts, they were 1% high and 2% for 50 bond lengths, and 1% high and 13% for 53 coordination numbers. No formation energy or thermal conductivity was compared.", "properties": {"density": {"bar": "met", "least_change_taken_as_resolved": "12%"}, "Young's modulus": {"bar": "missed, with an error in a change of 21% (23% among films), against a bar of 11% and 64% for predicting no change", "least_change_taken_as_resolved": "26%"}, "refractive index": {"bar": "missed, with an error in a change of 4.1% among films, against a bar of 3.5% and 19% for predicting no change", "least_change_taken_as_resolved": "7%"}, "dielectric constant κ": {"bar": "missed, with an error in a change of 37% (45% among films), against a bar of 15% and 90% for predicting no change", "least_change_taken_as_resolved": "57%"}, "Tauc gap": {"bar": "missed, with an error in a change of 23%, against a bar of 9% and 39% for predicting no change", "least_change_taken_as_resolved": "26%"}, "mean bond length": {"bar": "missed, with an error in a change of 2.7% among films, against a bar of 2% and 22% for predicting no change", "least_change_taken_as_resolved": "4%"}, "mean coordination number": {"bar": "missed, with an error in a change of 13% (15% among films), against a bar of 10% and 69% for predicting no change", "least_change_taken_as_resolved": "17%"}}}, "known_limit": "In the comparison with measurements, five of nine films with much La or Zr had a calculated κ of 1.6 to 1.8 times the measured one, though two of LaLuO₃ had a third too little. So a rise in κ that comes from adding either may not be real.", "atoms_in_the_cell": {"Al": 7, "La": 19, "O": 63, "Ti": 12}, "density_g_per_cm3": 5.16, "youngs_modulus_gpa": 69.315, "mean_coordination": 6.079, "mean_bond_length_angstrom": 2.253, "formation_energy_ev_per_atom": -3.526, "static_dielectric_constant": 22.211, "refractive_index": 2.062, "tauc_gap_ev": 4.552, "bulk_modulus_gpa": 87.061, "shear_modulus_gpa": 25.347, "electronic_dielectric_constant": 4.102, "hse06_gap_between_levels_at_gamma_ev": 4.186, "failures": [], "structure_from_the_learned_potential": {"cubic_cell_side_angstrom": 11.25, "positions_angstrom": {"Al": [[2.294, 10.066, 7.16], [7.14, 5.363, 0.097], [2.243, 7.912, 5.428], [2.056, 2.002, 10.203], [1.013, 3.408, 4.479], [1.672, 7.416, 9.159], [3.586, 2.303, 3.215]], "La": [[8.317, 0.517, 3.801], [7.237, 5.31, 8.262], [9.014, 10.515, 0.714], [0.416, 9.648, 3.458], [1.19, 4.476, 7.983], [4.772, 7.876, 8.908], [3.574, 4.731, 0.134], [10.688, 5.918, 11.057], [10.365, 10.846, 7.165], [6.835, 2.255, 0.787], [5.759, 4.744, 3.403], [0.962, 10.348, 10.18], [0.19, 2.155, 1.489], [9.558, 2.335, 9.654], [7.813, 8.525, 5.41], [4.698, 0.805, 8.83], [4.119, 3.538, 6.537], [4.287, 11.134, 1.228], [6.258, 8.148, 1.086]], "O": [[2.051, 9.68, 1.496], [1.428, 9.472, 5.739], [7.145, 0.075, 1.869], [4.538, 2.066, 1.74], [1.291, 11.171, 8.026], [3.952, 0.559, 3.884], [2.849, 2.824, 8.865], [8.5, 3.487, 7.57], [6.127, 6.399, 10.298], [2.088, 3.058, 0.34], [8.109, 8.677, 2.815], [0.849, 5.104, 3.877], [9.562, 7.061, 6.469], [0.412, 1.356, 10.481], [1.338, 8.064, 10.765], [3.809, 10.82, 6.743], [10.6, 4.662, 6.214], [0.214, 6.553, 8.703], [2.743, 6.091, 9.597], [3.984, 8.246, 5.588], [5.903, 4.547, 1.032], [5.759, 0.709, 10.753], [7.489, 0.814, 8.285], [11.014, 9.034, 8.567], [10.519, 7.655, 3.989], [1.866, 3.418, 5.977], [11.077, 4.072, 9.82], [4.923, 9.331, 2.751], [10.509, 0.056, 2.421], [4.09, 5.896, 7.329], [4.128, 6.939, 2.003], [1.137, 6.714, 6.063], [10.246, 4.264, 1.621], [9.614, 10.247, 5.054], [2.271, 7.846, 3.628], [6.107, 4.931, 5.861], [4.093, 8.645, 11.2], [7.443, 9.268, 10.656], [10.725, 2.051, 7.316], [2.555, 8.679, 8.28], [1.791, 2.298, 3.343], [8.086, 6.396, 1.212], [4.586, 3.121, 4.383], [10.319, 8.132, 1.345], [9.028, 5.697, 3.85], [5.549, 1.472, 6.294], [10.47, 2.909, 4.263], [8.961, 6.739, 9.413], [8.509, 9.182, 7.747], [3.307, 4.351, 2.492], [7.955, 4.146, 10.415], [6.01, 7.196, 4.163], [7.818, 3.164, 2.986], [3.775, 5.913, 4.514], [9.153, 1.651, 0.555], [8.352, 1.845, 5.715], [6.362, 7.364, 7.075], [1.787, 6.261, 1.31], [9.345, 10.989, 9.651], [5.953, 3.17, 8.2], [5.838, 9.95, 8.599], [2.946, 0.461, 10.454], [6.524, 10.488, 5.0]], "Ti": [[2.428, 5.783, 3.06], [5.107, 6.499, 5.985], [9.908, 7.644, 8.206], [4.901, 0.015, 5.316], [4.351, 7.927, 3.656], [10.836, 6.281, 5.244], [2.61, 8.058, 0.919], [9.233, 7.343, 2.511], [7.105, 2.12, 7.169], [7.613, 10.153, 9.043], [9.753, 3.014, 6.241], [9.361, 4.073, 3.159]]}}, "structure_relaxed_by_dft": {"cubic_cell_side_angstrom": 11.238, "positions_angstrom": {"Al": [[2.298, 10.057, 7.146], [7.144, 5.365, 0.075], [2.226, 7.907, 5.424], [2.051, 1.999, 10.212], [1.013, 3.392, 4.477], [1.648, 7.417, 9.137], [3.586, 2.363, 3.17]], "La": [[8.27, 0.511, 3.8], [7.242, 5.311, 8.231], [8.985, 10.502, 0.711], [0.392, 9.627, 3.44], [1.199, 4.467, 7.998], [4.768, 7.865, 8.902], [3.573, 4.703, 0.147], [10.709, 5.923, 11.045], [10.374, 10.818, 7.171], [6.833, 2.282, 0.775], [5.799, 4.751, 3.406], [0.993, 10.331, 10.188], [0.166, 2.159, 1.501], [9.541, 2.317, 9.634], [7.821, 8.508, 5.405], [4.683, 0.808, 8.794], [4.123, 3.55, 6.51], [4.34, 11.137, 1.227], [6.247, 8.117, 1.095]], "O": [[2.044, 9.675, 1.489], [1.411, 9.469, 5.733], [7.096, 0.079, 1.862], [4.539, 2.093, 1.694], [1.312, 11.164, 8.029], [3.973, 0.583, 3.84], [2.859, 2.84, 8.889], [8.502, 3.486, 7.563], [6.118, 6.385, 10.266], [2.067, 3.051, 0.363], [8.094, 8.671, 2.791], [0.859, 5.099, 3.897], [9.529, 7.019, 6.488], [0.413, 1.335, 10.49], [1.324, 8.039, 10.758], [3.8, 10.811, 6.71], [10.591, 4.645, 6.2], [0.193, 6.536, 8.699], [2.713, 6.089, 9.6], [3.966, 8.225, 5.591], [5.905, 4.566, 1.021], [5.788, 0.73, 10.697], [7.524, 0.803, 8.225], [11.035, 9.006, 8.584], [10.476, 7.645, 4.009], [1.862, 3.395, 5.978], [11.079, 4.048, 9.821], [4.91, 9.314, 2.741], [10.5, 0.05, 2.402], [4.096, 5.885, 7.337], [4.143, 6.91, 2.02], [1.127, 6.715, 6.081], [10.24, 4.298, 1.629], [9.594, 10.246, 5.052], [2.268, 7.823, 3.63], [6.123, 4.935, 5.873], [4.084, 8.622, 11.188], [7.401, 9.262, 10.641], [10.685, 2.013, 7.308], [2.557, 8.673, 8.271], [1.791, 2.291, 3.337], [8.077, 6.386, 1.207], [4.622, 3.113, 4.367], [10.319, 8.132, 1.354], [8.984, 5.693, 3.851], [5.53, 1.468, 6.284], [10.464, 2.904, 4.24], [8.946, 6.739, 9.435], [8.514, 9.162, 7.749], [3.312, 4.313, 2.512], [7.949, 4.131, 10.394], [6.014, 7.189, 4.174], [7.804, 3.167, 2.965], [3.769, 5.892, 4.526], [9.135, 1.654, 0.567], [8.288, 1.934, 5.645], [6.358, 7.362, 7.075], [1.805, 6.252, 1.326], [9.336, 10.965, 9.649], [5.944, 3.16, 8.193], [5.829, 9.949, 8.564], [2.958, 0.467, 10.456], [6.514, 10.468, 4.997]], "Ti": [[2.436, 5.763, 3.076], [5.105, 6.496, 5.989], [9.881, 7.639, 8.217], [4.891, 0.026, 5.288], [4.353, 7.915, 3.661], [10.823, 6.271, 5.263], [2.602, 8.046, 0.922], [9.222, 7.331, 2.509], [7.09, 2.129, 7.147], [7.6, 10.152, 9.029], [9.737, 3.006, 6.226], [9.346, 4.076, 3.158]]}}, "run_times": ["melt and quench on the learned potential PET-MAD-S 1.6 (with VASP's single points, to correct its pressure), 6 runs (101 to 104 atoms): 5,690 to 7,862 s each on 4 vCPUs (AMD EPYC, Intel Xeon).", "r²SCAN+rVV10 relaxation in VASP, 6 runs (101 to 104 atoms): 678 to 3,840 s each on 16 vCPUs (AMD EPYC, Intel Xeon).", "r²SCAN response to a field in VASP, 4 runs (101 to 104 atoms): 2,315 to 5,054 s each on 16 vCPUs (AMD EPYC, Intel Xeon).", "r²SCAN+rVV10 force constants in VASP, 4 runs (101 to 104 atoms): 953 to 1,773 s each on 16 vCPUs (AMD EPYC, Intel Xeon).", "r²SCAN+rVV10 elastic constants in VASP, 6 runs (101 to 104 atoms): 1,427 to 3,590 s each on 16 vCPUs (AMD EPYC, Intel Xeon).", "HSE06 levels in VASP, 4 runs (101 to 104 atoms): 304 to 617 s each on 16 vCPUs (AMD EPYC, Intel Xeon).", "r²SCAN optical spectrum in VASP, 4 runs (101 to 104 atoms): 1,102 to 1,531 s each on 16 vCPUs (AMD EPYC, Intel Xeon)."]}